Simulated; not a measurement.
{"formula": "NaBeBO3", "space_group": "P-1", "property": "electric field gradients and quadrupole couplings", "method": {"name": "r²SCAN", "program": "dft", "known_error": "In our tests on 74 crystals, 83 quadrupole couplings of various elements lay typically 10% from the measured ones, and within 25% four times in five, though small ones can be far off."}, "notes": ["The gradients are for atoms at rest. Vzz is the tensor's principal value of largest size. A coupling is the size of eQVzz/h, for the isotope's tabulated quadrupole moment Q (Stone, IAEA, INDC(NDS)-0833, 2021). A site's number counts its element's sites in the structure's order.", "The remaining notes are on the crystal's structure and ground state.", "The gap in r²SCAN is typically 20 to 30% too narrow, by our tests."], "caution": "Some of these results are doubtful; see the notes after them.", "values": {"sites": {"Na": {"Vzz_1e21_V_per_m2": 0.89, "asymmetry": 0.52, "isotope": "23Na", "quadrupole_coupling_size_MHz": 2.23, "highest_NQR_line_MHz": 1.16}, "Be": {"Vzz_1e21_V_per_m2": 0.24, "asymmetry": 0.98, "isotope": "9Be", "quadrupole_coupling_size_MHz": 0.311, "highest_NQR_line_MHz": 0.179}, "B": {"Vzz_1e21_V_per_m2": 2.82, "asymmetry": 0.21, "Vzz_axis": "at 89° to its shortest bond (to O)", "isotope": "11B", "quadrupole_coupling_size_MHz": 2.77, "highest_NQR_line_MHz": 1.4}, "O1": {"Vzz_1e21_V_per_m2": -8.23, "asymmetry": 0.76, "isotope": "17O", "quadrupole_coupling_size_MHz": 5.09, "highest_NQR_line_MHz": 1.4}, "O2": {"Vzz_1e21_V_per_m2": -6.99, "asymmetry": 0.87, "isotope": "17O", "quadrupole_coupling_size_MHz": 4.33, "highest_NQR_line_MHz": 1.17}, "O3": {"Vzz_1e21_V_per_m2": -6.92, "asymmetry": 0.92, "isotope": "17O", "quadrupole_coupling_size_MHz": 4.28, "highest_NQR_line_MHz": 1.15}}}, "structure": {"cell": {"a": 4.684, "b": 4.795, "c": 6.126, "alpha": 95.76, "beta": 99.69, "gamma": 118.33}, "sites": [["Na", "2i", 0.1912, 0.3957, 0.1334], ["Be", "2i", 0.009, 0.1762, 0.6474], ["B", "2i", 0.3957, 0.8435, 0.7257], ["O", "2i", 0.1529, 0.9164, 0.6295], ["O", "2i", 0.2719, 0.9259, 0.2093], ["O", "2i", 0.2928, 0.5368, 0.7587]], "relaxed_in": "r²SCAN", "starting_structure": "a calculated one from the Alexandria database"}, "ground_state": {"method": "r²SCAN", "program": "dft", "energy_above_hull_meV_per_atom": 31, "magnetic_order": "none"}, "notes_on_the_results": {"notes": ["By Löwdin's projections, B's p orbital along the axis of Vzz holds 0.50 electrons, and the two across it 0.64 each on average. These counts move charge from anions to cations, so they compare only between sites with like neighbours, and to about 0.03 electron. In our tests an imbalance of under 0.2 electron followed the gradient poorly.", "Where the asymmetry is near 1, Vzz's sign and axis say little."]}, "run_times": {"this_property": ["r²SCAN single point with electric field gradients (12 atoms, 336 k-points): 6 s on 16 vCPUs (Intel Xeon).", "r²SCAN single point (12 atoms, 336 k-points): 13 s on 16 vCPUs (Intel Xeon).", "Together these used 5.1 vCPU-minutes."]}}